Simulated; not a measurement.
{"formula": "Ti3AuAl2", "space_group": "Cmmm", "property": "surface energy and work function", "of": {"face": "(0 1 0)", "termination": "Ti, with Al at 0.08 Å beneath it as cut"}, "method": {"name": "r²SCAN on a slab", "program": "dft", "known_error": "In our r²SCAN tests on four faces of Fe and Ni, work functions were 0.25 to 1.0 eV too low, and Fe's mean surface energy matched measurement; other magnets' are untested."}, "notes": ["The slab was started in the crystal's magnetic order, and no other was tried at the face.", "The surface stress is rough: in our test on one face of a metal, it went from 0.8 to 1.9 N/m with the mesh and the thickness.", "The moments are sizes, for each element's outermost atoms, however deep those lie. Each is within a sphere whose radius is about 0.4 of its atom's shortest bond, so a change in that bond at the face changes the value by that alone.", "The cut breaks 24.1 Ti–Al (2.91 Å), 12.1 Al–Al (2.86 Å) and 12.1 Ti–Ti (2.74 Å) bonds per nm², for the two new faces together.", "The slab is bare and stoichiometric. A learned potential (PET-OMat) chose its cut and starting positions, from which r²SCAN relaxed it. A reconstruction may have been missed, and no other thickness was tried.", "The values leave out spin–orbit coupling.", "The remaining notes are on the crystal's structure and ground state.", "r²SCAN can give a metal moments that are too large, or that the real one lacks, and can choose the wrong order."], "caution": "Some of these results are doubtful; see the notes after them.", "values": {"surface_energy_J_per_m2": 1.8, "work_function_eV": 4.02, "tensile_surface_stress_averaged_over_directions_N_per_m": 1.7, "outer_atoms_move_out_from_slab_middle_A": {"Ti": -0.05}, "moment_within_spheres_of_topmost_atoms_μB": {"Ti": 1.08}, "their_moment_within_spheres_in_the_crystal_μB": {"Ti": 0.85}}, "structure": {"cell": {"a": 3.922, "b": 11.832, "c": 4.229}, "sites": [["Ti", "2a", 0, 0, 0], ["Ti", "4i", 0, 0.331, 0], ["Au", "2c", 0.5, 0, 0.5], ["Al", "4j", 0, 0.1622, 0.5]], "relaxed_in": "r²SCAN", "starting_structure": "a calculated one from the Open Quantum Materials Database", "slab": {"atoms": 24, "thickness_A": 11.8, "surface_cell": {"a": 3.92, "b": 8.46, "gamma": 90.0}}}, "ground_state": {"method": "r²SCAN", "program": "dft", "energy_above_hull_meV_per_atom": 0, "magnetic_order": "antiferromagnetic"}, "notes_on_the_results": {"notes": ["Another cut of this face, which the learned potential puts about as low or lower, wasn't calculated to the end or failed a check."]}, "run_times": {"this_property": ["The learned potential PET-OMat, first guess at the structure, which DFT may not use (12 atoms): 10 s on 4 vCPUs (Intel Xeon).", "The learned potential PET-OMat, screening and relaxations of candidate slabs, 3 runs (at most 96 atoms): from 23 s (1 face) to 2.7 min (14 faces) on 16 vCPUs (AMD EPYC), summing to 3.7 min.", "r²SCAN relaxation in a fixed cell, 4 runs (spin-polarised, cell with vacuum): from 38 s (24 atoms, 50 k-points, 4 steps) to 2.4 min (60 atoms, 20 k-points, 4 steps) on 16 vCPUs (AMD EPYC), summing to 6.6 min.", "r²SCAN single point, 7 runs (spin-polarised): from 45 s (12 atoms, 1,078 k-points) to 4.0 min (60 atoms, 42 k-points, cell with vacuum) on 16 vCPUs (AMD EPYC), summing to 11 min.", "Together these used 5.7 vCPU-hours.", "These runs were for 4 cuts of its faces together."]}}